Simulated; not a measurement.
{"formula": "Na2Pt3In", "space_group": "R-3m", "property": "orbital make-up of the electronic states", "method": {"name": "r²SCAN, with Löwdin's projections of the states", "program": "our DFT code", "known_error": "In our tests on 61 crystals, our DFT code and VASP agreed within 0.05 eV on a centre and 1 point on a share nine times in ten, but another choice of orbitals often changes a share by 10 to 60% of itself, and typically moves a centre by 0.1 eV, or by 0.3 for an early metal's d and 0.7 for a metal's p."}, "notes": ["Our DFT code projects the states on free atoms' orbitals, made orthogonal by Löwdin's method, and our own script averages over energy, so counts and shares are approximate.", "A shell's centre is the mean energy of the middle 80% of its filled states, over all its element's atoms, and its marks are the means around their 10% and 90% points. Its count includes its share of the bonds, so a formally empty shell has one too.", "Energies are from the Fermi level, and states are counted down to −12 eV, or −17 for In 5s and In 5p. A shell may have gaps between its marks, so its centre is a mean and needn't be a level. Weight in a distant band can pull a mark far out, and the centre too.", "Densities of states are of both spins, and are converged to about 5%, except beside narrow peaks and in dips. Those at the Fermi level are averaged over about 0.1 eV, so beside a steep edge they take in its tail.", "The rest of the states lies in shells that aren't named, such as most elements' outer s, or in no orbital, as between the atoms. Most metals' empty p shells aren't projected on, so their neighbours' counts and shares take in part of that weight.", "These states are calculated without spin–orbit coupling, which would split In 5p and Pt 5d."], "caution": "The crystal's structure or ground state is in some doubt; see the notes after the results.", "values": {"filled_shells": {"Pt 5d": {"electrons_per_atom": 9.1, "centre_eV": -2.74, "lower_mark_eV": -4.6, "upper_mark_eV": -1.1}, "In 5s": {"electrons_per_atom": 1.3, "centre_eV": -6.15, "lower_mark_eV": -8.1, "upper_mark_eV": -0.9}, "In 5p": {"electrons_per_atom": 2.2, "centre_eV": -3.41, "lower_mark_eV": -5.9, "upper_mark_eV": -0.6}}, "states_at_the_fermi_level_per_eV_per_atom": 0.37, "mean_states_per_eV_per_atom_in_ranges_from_the_fermi_level": {"−1.5 to 0 eV": 0.77, "−0.3 to 0 eV": 0.4, "0 to 0.3 eV": 0.35, "0 to 1.5 eV": 0.31}, "shares_at_the_fermi_level_percent": {"Pt 5d": 49, "In 5p": 20, "In 5s": 8, "the rest": 24}, "states_at_the_fermi_level_per_eV_per_atom_of_its_element": {"Pt 5d": 0.36, "In 5s": 0.17, "In 5p": 0.44}}, "structure": {"cell": {"a": 5.469, "c": 13.171}, "sites": [["Na", "6c", 0, 0, 0.3821], ["Pt", "9d", 0.5, 0, 0.5], ["In", "3a", 0, 0, 0]], "relaxed_in": "r²SCAN", "starting_structure": "a calculated one from the Alexandria database"}, "ground_state": {"method": "r²SCAN", "program": "our DFT code", "energy_above_hull_meV_per_atom": 7, "magnetic_order": "none"}, "notes_on_the_results": {"notes": ["Within 1.5 eV of the Fermi level the density of states, per eV and atom and averaged over about 0.1 eV, is highest (1.54) at −1.15 eV. Within 1.5 eV of the Fermi level it is lowest (0.23) at +0.70 eV.", "The remaining notes are on the crystal's structure and ground state.", "The crystal lies 7 meV per atom above another structure of this formula, one built by analogy with a form of Na₂LiPt₃, in space group P6_3/mmc."]}, "run_times": {"this_property": ["Our DFT code, r²SCAN single point with density of states (6 atoms, 8×8×8 k-mesh, 15×15×15 k-mesh for the density of states): 19 s on 16 vCPUs (Intel Xeon)."]}}